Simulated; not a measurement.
{"formula": "Rb3K2NpO6", "space_group": "C2/m", "property": "Mössbauer parameters", "of": {"nucleus": "237Np"}, "method": {"name": "r²SCAN", "program": "dft", "known_error": "In our tests its isomer shifts missed 6 measured ones by 6 mm/s on average, of a range of 92."}, "notes": ["The parameters are for atoms at rest. They are calculated with harder PAW data than usual. Velocities are for the γ ray of 59.54 keV. The coupling is eQVzz, for the ground level's tabulated quadrupole moment Q of +3886 mb (Stone, IAEA, INDC(NDS)-0833, 2021).", "The isomer shift is against NpAl₂, from the density at the nucleus by a straight line that is fitted to the measured shifts of 6 sites. So few sites, of which only one is in a metal, make the known error itself unsure. The one of Np(VI) was missed by 16 mm/s when it was left out of the fit. We haven't compared this nucleus's calculated couplings with measured ones.", "Spin–orbit coupling is left out, which can move the gradients at and beside Np. In our tests it moved some heavy elements' by next to nothing, and Bi's in Bi₂Se₃ by over half.", "The remaining notes are on the crystal's structure and ground state.", "Where empty 5f levels set the gap, that in r²SCAN can be far narrower than a hybrid functional's, and we haven't tested it against measurement.", "With spin–orbit coupling a gap in r²SCAN is usually too narrow, so it needn't be nearer the real one than the gap without."], "values": {"sites": {"Np": {"isomer_shift_mm_per_s": -80, "quadrupole_coupling_mm_per_s": -7.91, "Vzz_1e21_V_per_m2": -4.04, "asymmetry": 0.5, "Vzz_axis": "at 66° to its shortest bond (to O)"}}}, "structure": {"cell": {"a": 6.565, "b": 11.238, "c": 6.605, "beta": 109.2}, "sites": [["Rb", "2a", 0, 0, 0], ["Rb", "4g", 0, 0.3253, 0], ["K", "4h", 0, 0.1654, 0.5], ["Np", "2d", 0, 0.5, 0.5], ["O", "4i", 0.3127, 0, 0.6912], ["O", "8j", 0.1901, 0.3722, 0.6888]], "relaxed_in": "r²SCAN", "starting_structure": "a calculated one from the Alexandria database"}, "ground_state": {"method": "r²SCAN", "program": "dft", "energy_above_hull_meV_per_atom": 0, "magnetic_order": "none"}, "run_times": {"this_property": ["r²SCAN single point with electric field gradients (12 atoms, 192 k-points, 800 eV cutoff): 31 s on 4 vCPUs (AMD EPYC)."]}}